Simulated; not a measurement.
{"formula": "FeRh2S4", "space_group": "Fd-3m", "property": "orbital make-up of the electronic states", "method": {"name": "r²SCAN, with Löwdin's projections of the states", "program": "our DFT code", "known_error": "In our tests on 61 crystals, our DFT code and VASP agreed within 0.05 eV on a centre and 1 point on a share nine times in ten, but another choice of orbitals often changes a share by 10 to 60% of itself, and typically moves a centre by 0.1 eV, or by 0.3 for an early metal's d and 0.7 for a metal's p."}, "notes": ["Our DFT code projects the states on free atoms' orbitals, made orthogonal by Löwdin's method, and our own script averages over energy, so counts and shares are approximate.", "The remaining notes are on the crystal's structure and ground state.", "r²SCAN's large moments can open a gap in a chalcogenide or pnictide of Fe, Co or Ni that is really a metal, as FeSe is, though a real gap may also be over twice as wide.", "r²SCAN can choose the wrong magnetic order, or give one to a crystal that really has none."], "caution": "The crystal's structure or ground state is in some doubt; see the notes after the results.", "structure": {"origin_choice": 2, "cell": {"a": 9.891}, "sites": [["Fe", "8a", 0.125, 0.125, 0.125], ["Rh", "16d", 0.5, 0.5, 0.5], ["S", "32e", 0.2602, 0.2602, 0.2602]], "relaxed_in": "r²SCAN", "starting_structure": "a calculated one from the Materials Project"}, "values": {"filled_shells": null, "shares_of_the_band_edges_percent": null}, "ground_state": {"method": "r²SCAN", "program": "our DFT code", "energy_above_hull_meV_per_atom": 0, "magnetic_order": "antiferromagnetic", "kind_of_order_is_decided_in_this_method": false}, "notes_on_the_results": {"notes": ["A run for this analysis departs from the ground state's: the gap between the same k-points is 0.05 eV in place of 0.27. So one of the two isn't converged, or they are in different states. For that reason its figures, which follow, don't count as the crystal's values. Filled states per atom, of the shells that this analysis covers, with their centre, and in brackets their mean energies around the 10% and the 90% mark: Fe 3d, 7.1 electrons at −2.94 eV (−5.47 to −0.15); Rh 4d, 7.9 electrons at −3.25 eV (−6.03 to −1.35); S 3p, 4.6 electrons at −4.47 eV (−6.59 to −1.52). Energies are from the valence-band top, and states are counted down to −12 eV, or −17 for S 3p. A shell may have gaps between its marks, and a little weight in a distant band can pull either one far out.", "A run for this analysis departs from the ground state's: the gap between the same k-points is 0.05 eV in place of 0.27. So one of the two isn't converged, or they are in different states. For that reason its figures, which follow, don't count as the crystal's values. States within 0.3 eV of the valence-band top: 67% Fe 3d, 17% S 3p, 12% Rh 4d and 4% in other orbitals. The highest filled state itself is 62% Fe 3d, 24% S 3p, 10% Rh 4d and 3% in other orbitals. States within 0.3 eV of the conduction-band bottom: 35% Rh 4d, 28% S 3p, 24% Fe 3d and 14% in other orbitals. The lowest empty state itself is 68% Fe 3d, 16% S 3p, 11% Rh 4d and 5% in other orbitals. The analysis covers only Fe 3d, Rh 4d and S 3p, so any other shell, such as the s of Fe and Rh, counts among the other orbitals, however large its part.", "The remaining notes are on the crystal's structure and ground state.", "Learned potentials relaxed some other structures of this formula and put them higher, and DFT didn't calculate them, so one may still be lower.", "The magnetic order is undecided, since the states that were compared may fill their orbitals differently.", "A distortion to a lower symmetry strains the crystal by up to 0.4% and shifts atoms by up to 0.01 Å, which is averaged out in the structure that is given."]}, "run_times": {"this_property": ["Our DFT code, r²SCAN single point with density of states, 2 runs (14 atoms, 11×11×11 k-mesh for the density of states, spin-polarised): 66 s (6×6×6 k-mesh) and 87 s (9×9×9 k-mesh) on 16 vCPUs (AMD EPYC)."]}}